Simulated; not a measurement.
{"material": "amorphous Sn₄₄In₃₆W₂₀ oxide", "nominal_atomic_percent": {"In": 11.92, "O": 66.89, "Sn": 14.57, "W": 6.62}, "how_its_cells_were_made": "The learned potential PET-MAD-S 1.6 cooled 6 melts of about 101 atoms (starting temperature 3500 to 4000 K) at 76 to 240 K/ps, with its pressure corrected to DFT's, to 45% of their starting temperature, and then to 300 K in a few ps. VASP, in r²SCAN+rVV10 without spin, then relaxed each glass's atoms and volume at 0 K. Springs kept the hot anions from pairing. So fast a quench leaves more disorder than a real glass has, and the composition may really crystallise or unmix.", "cell": "Number 2 of 6. One cell's values scatter about the glass's.", "atoms_in_the_cell": {"In": 12, "O": 66, "Sn": 15, "W": 6}, "structure": {"method": "A learned potential's quench, last relaxed in r²SCAN+rVV10 by our DFT code.", "cubic_cell_side_angstrom": 10.929, "positions_angstrom": {"In": [[7.41, 8.03, 5.53], [3.72, 5.11, 0.02], [6.61, 10.17, 8.58], [0.24, 0.68, 5.86], [9.2, 7.88, 0.91], [4.2, 8.95, 3.23], [7.37, 2.31, 10.18], [9.9, 0.24, 8.9], [1.63, 2.87, 2.32], [0.74, 6.32, 10.35], [7.99, 4.29, 5.56], [3.95, 1.69, 0.45]], "O": [[1.29, 7.44, 4.27], [10.14, 4.78, 10.52], [5.24, 9.03, 9.56], [2.83, 3.38, 0.69], [8.23, 9.57, 1.8], [6.33, 4.13, 7.03], [3.33, 2.58, 3.72], [5.37, 4.83, 1.4], [4.76, 10.91, 3.95], [5.22, 9.72, 1.46], [9.0, 8.01, 4.09], [2.19, 5.18, 9.36], [7.95, 1.64, 1.72], [3.94, 7.25, 7.8], [9.25, 8.09, 6.74], [1.22, 8.0, 6.94], [9.85, 5.82, 8.24], [5.49, 1.68, 1.83], [3.53, 8.68, 5.3], [10.84, 9.72, 4.96], [4.51, 1.69, 6.23], [10.88, 8.87, 1.87], [2.19, 0.32, 5.05], [8.36, 3.86, 3.19], [7.32, 2.4, 4.96], [10.52, 3.08, 1.85], [6.68, 1.27, 7.84], [7.01, 6.0, 4.92], [0.52, 3.27, 8.81], [10.34, 7.83, 10.04], [2.61, 8.3, 10.04], [5.51, 4.21, 3.83], [9.32, 0.71, 6.87], [7.61, 3.96, 0.6], [4.8, 7.24, 0.55], [4.45, 5.9, 5.76], [2.18, 6.18, 0.92], [5.82, 7.83, 3.96], [10.65, 6.24, 1.8], [7.89, 4.15, 9.02], [0.69, 10.91, 10.4], [2.78, 9.09, 1.65], [7.71, 7.31, 10.25], [1.39, 4.51, 3.64], [8.44, 0.27, 4.09], [2.95, 2.09, 8.59], [6.76, 9.9, 6.38], [1.45, 5.13, 6.84], [1.56, 2.74, 6.39], [10.63, 2.34, 4.59], [5.37, 5.47, 9.64], [5.3, 2.62, 9.89], [2.34, 0.96, 1.84], [9.61, 3.62, 6.88], [3.91, 4.23, 7.74], [0.72, 0.07, 7.78], [6.93, 7.15, 7.52], [9.31, 2.14, 9.5], [10.64, 0.43, 2.53], [10.01, 5.6, 5.17], [6.89, 0.3, 10.45], [3.72, 6.56, 3.21], [8.0, 6.28, 1.67], [3.54, 10.83, 10.45], [8.56, 9.58, 8.97], [3.28, 10.03, 7.72]], "Sn": [[9.38, 4.71, 1.52], [6.51, 3.35, 2.3], [2.2, 0.26, 9.02], [5.43, 5.82, 7.67], [9.66, 9.74, 3.33], [7.6, 0.75, 5.95], [6.8, 10.91, 1.46], [6.61, 5.94, 0.23], [9.35, 1.93, 3.12], [1.16, 10.39, 1.36], [5.17, 2.64, 7.89], [10.62, 7.64, 5.39], [0.37, 4.11, 5.4], [1.55, 6.32, 2.76], [8.83, 7.58, 8.6]], "W": [[4.07, 8.8, 10.9], [2.06, 3.84, 7.97], [3.68, 1.18, 4.73], [9.63, 4.05, 8.73], [2.94, 8.45, 6.93], [5.2, 5.98, 4.18]]}}, "density": {"method": "The volume that VASP's r²SCAN+rVV10 gave after the learned potential's quench.", "known_error": "It was 4% from the measured density (root mean square) in 45 oxide glasses and dense films.", "g_per_cm3": 6.76}, "thermal_conductivity": {"method": "Calculated by the harmonic theory of Allen and Feldman, in r²SCAN+rVV10 without spin, by our plane-wave PAW DFT code. That relaxed the cell's atoms again at its volume, to 0.003 eV/Å, and found its force constants by perturbation theory, at 500 eV and Γ. They were interpolated to 4×4×4 wavevectors, with the long-ranged forces of the Born charges. A mode's diffusivity sums its couplings to the others by the heat flux, and we gave that sum's delta function a Gaussian's standard deviation of 1 meV, which is four spacings of the lower half of the modes. The modes have Bose–Einstein statistics, and the structure is frozen at every temperature. Anharmonicity, the long free paths of sound waves, any electrons' heat and a film's interfaces are left out.", "known_error": "It usually reads low, and it failed its check on films. For about 55 bulk oxide glasses at room temperature, it gave a median 0.8 of the measured value, and 0.65 to 1.1 for eight in ten. About a quarter of those were measured as diffusivities, which we multiplied by our own heat capacities. For 19 oxide and nitride films the median was 0.8 too, but that range was 0.5 to 1.6, and it predicted the changes between one laboratory's films no better than assuming none. In–Zn and In–Ga–Zn oxides read 0.45 to 0.75, and no oxide of Hf or Zr could be checked. Other temperatures are nearly unchecked, and the cold values can be much lower still, as Si₃N₄'s was at 100 K.", "at_300_k_w_per_m_k": 0.701, "along_x_y_and_z_at_300_k_w_per_m_k": [0.713, 0.712, 0.68], "by_temperature_w_per_m_k": {"100 K": 0.402, "150 K": 0.522, "200 K": 0.604, "250 K": 0.661, "300 K": 0.701, "400 K": 0.751, "500 K": 0.779, "600 K": 0.796}}, "dielectric_response": {"method": "Perturbation theory in r²SCAN+rVV10 by our DFT code, on a shifted 2×2×2 mesh, with the ions' part from the harmonic modes at Γ. One soft mode can dominate that part in a cell.", "known_error": "These weren't themselves checked against measurements. In 356 oxide cells both constants were a median 2% above those of a method in VASP, whose static constant erred by about 25% against measured oxides. That one was 1.6 to 1.8 times too high for five of nine films with much La or Zr, and only 0.4 to 0.6 of the four highest measured constants, those of Nb₂O₅, SrTa₂O₆, LaLuO₃ and a bismuth borate.", "electronic_dielectric_constant": 4.25, "static_dielectric_constant": 17.5, "mean_born_charges_e": {"In": 3.46, "O": -2.09, "Sn": 4.2, "W": 5.57}}, "notes_on_the_results": {"remarks": ["1 of the 6 melts showed Bragg peaks at first, and ended amorphous only when cooled again, faster."]}, "run_times": ["r²SCAN+rVV10 relaxation, perturbation theory with a field and Allen–Feldman sums in our DFT code (99 atoms): 597 s on 16 vCPUs (AMD EPYC)."]}